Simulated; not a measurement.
{"step": "Al(CH3)2Cl2* + Ti(CH3)Cl2* → Ti(CH3)2Cl2* + Al(CH3)Cl2*", "face": "γ-TiAl(110)", "about": "Part of a network of reactions for the thermal atomic layer deposition of TiAl on itself. The slab was cut from the crystal at rev-vdW-DF2's lattice (a = 2.808, c = 4.064 Å), and is 8.4 Å thick, with its lowest 57% of atoms held and Al outermost. Its indices are those of the usual four-atom cell, whose a is √2 times that one. In rev-vdW-DF2 it had the lowest surface energy, by only 1 to 3%, of 8 endings of 5 low-index faces that aren't polar, each in its smallest cell, at chemical potentials midway between those of the film's equilibria with its two neighbouring solids. In rev-vdW-DF2's tests of this slab with Cl, CO and an adatom, a finer k-mesh than the energies' moved an energy of adsorption by up to 0.02 eV (1.3%), a wider cell (where the site was the same) by 0.02 eV (1.4%), and more held layers by 0.09 eV (6.0%), where the percentages are of those energies' mean size. The film is taken to be this form of the crystal, though it may grow in another, or be amorphous. The clean slab has no moment in rev-vdW-DF2, but r²SCAN+rVV10 has a magnetic state that is 5 meV an atom lower, which isn't used.", "method": "Plane-wave PAW DFT in our DFT code. rev-vdW-DF2 made the structures and vibrations, from starts that learned potentials proposed, and r²SCAN+rVV10, optB88-vdW and RPBE are single points on those structures. optB88-vdW is close kin to rev-vdW-DF2, so their agreement shows little, and RPBE has no dispersion, so it binds large fragments too weakly. A star marks what is adsorbed. Each fragment is alone in its cell on a clean face, where a film that grows is crowded and rough. Energies are electronic, with no zero-point energy unless they say so. The slab is Al48Ti36, with its lowest 48 atoms held, in a cell of 1.37 nm² by 27.5 Å, with a dipole correction. Its k-mesh is 2×2 shifted for structures and 3×3 for energies, which are extrapolated from a Gaussian smearing of 0.2 eV. Each energy had a search for lower electronic states. rev-vdW-DF2's also tested for a magnet, and the other methods have spin only where it found one. Wavenumbers are with the slab held still, so by the reduced mass the stretch of a bond to one of its atoms is too low, by up to about half where that atom is much the lighter. Reactants and products are each at their lowest found, and apart, from runs that aren't among those timed here. Atoms count as bonded within 1.22 times the sum of their covalent radii plus 0.1 Å, and hollows of different stacking aren't told apart.", "search": "The learned potential PET-MAD began 18 scans and 40 guesses with the bonds half made, and refined the lowest, which it also tried at 24 other places. Another learned potential climbed from 32 copies of the lowest tops. DFT tried 4 of the lowest paths, and a lower one may exist. Moves between sites and conformers are taken to be faster than the step. One calculator jumped between all these structures, which is the likely cause of any warning on its trajectory's energy.", "known_errors": ["Against 15 barriers of small molecules on Ru, Rh, Ir and NiAl, derived from measurements (three are those of functionals that match molecular beams, one of them RPBE), the mean absolute error was 0.41 eV (46% of the mean size) in rev-vdW-DF2, 0.50 (55%) in r²SCAN+rVV10, 0.35 (39%) in optB88-vdW and 0.16 (18%) in RPBE. On average rev-vdW-DF2 put the 7 from the gas 0.56 eV (77%) too low, the 5 splittings on the surface 0.29 eV (31%) too low and the 3 recombinations 0.28 eV (22%) too high. In rev-vdW-DF2, 29 differences between them of over 0.2 eV (0.87 on average) were 58% off, and 86% had the right sign. So rev-vdW-DF2 missed our pass mark (0.2 eV and 25%, with differences under 50% off and 85% right in sign). RPBE met it. Trends between faces are barely tested. No measured case had a halogen, a precursor or a large ligand, or was on Mo or a silicide.", "In all 26 whole reactions that were checked against tabulated enthalpies (of metal halides, carbonyls and RuO₄), all four methods put the way from the gaseous precursor to the film too far uphill, by a mean 1.6 to 1.9 eV a molecule (47% to 57% of the mean size). Their spread doesn't show this error, and how it's shared among the steps is unknown.", "A random 162 steps were searched again on PET-MAD alone, about three times as hard and from another seed. In rev-vdW-DF2 its top was over 0.1 eV lower (about 14% of a typical barrier) in 24, and that much higher in 11. Only 10 of the lower ones were converged saddles that lead to the products, and those were at most 0.5 eV lower.", "As a test of the program alone, VASP made r²SCAN+rVV10 single points on the same structures for 1099 steps of smaller fragments without spin. Its barriers differed from our DFT code's by a mean 0.004 eV (0.6% of their mean size), and by at most 0.03."], "outcome": "On the lowest proposed path DFT couldn't converge this step's saddle, so the barrier is only an estimate, which may be too high or too low. The top is no stationary point: DFT relaxed it with its reacting coordinates held where PET-MAD's path was highest, and with springs on any other bond within the adsorbate that was about to part. ", "reaction_energy_eV": {"rev-vdW-DF2": -0.59, "r²SCAN+rVV10": -0.76, "optB88-vdW": -0.47, "RPBE": -0.2, "range": "0.56 eV, 111% of their mean size (0.29 eV without RPBE)", "signs": "agree"}, "in_rev-vdW-DF2": {"apart": {"Al(CH3)2Cl2*": "Cl to 1 Al (×2)", "Ti(CH3)Cl2*": "Ti to 4 Al and 1 Ti; C to 1 Al; Cl to 1 Al (×2)", "Al(CH3)Cl2*": "Al to 4 Al and 1 Ti; Cl to 1 Al (×2)", "Ti(CH3)2Cl2*": "Ti to 4 Al and 1 Ti; C to 1 Al (×2); Cl to 1 Al (×2)"}, "at_the_top": {"bonds_to_the_slab_Å": {"C2–Al(s)": [2.23], "Ti12–Ti(s)": [2.71], "Ti12–Al(s)": [2.76, 2.77, 2.92, 2.93], "C13–Al(s)": [2.17], "Cl17–Al(s)": [2.35], "Cl18–Al(s)": [2.35]}, "own_bonds_Å": {"Al1–C6": 1.94, "Al1–Cl10": 2.12, "Al1–Cl11": 2.11, "C2–Ti12": 2.27, "Ti12–C13": 2.33, "Ti12–Cl17": 2.49, "Ti12–Cl18": 2.48}, "bader_charge_e": -1.79, "bader_charges_e": {"Al1": 2.28, "C2": -0.66, "C6": -0.74, "Cl10": -0.82, "Cl11": -0.82, "Ti12": 1.18, "C13": -0.69, "Cl17": -0.78, "Cl18": -0.78}, "work_function_eV": {"clean": 4.29, "with_it": 4.06}, "d_band_centre_of_the_bonded_atoms_when_clean_eV": 1.13, "largest_move_of_a_slab_atom_Å": 0.15, "wavenumbers_cm-1": "20i 25 29 41 42 62 81 88 94 105 142 145 147 149 163 172 183 204 222 223 267 276 288 308 350 386 392 410 526 538 571 642 654 654 680 700 1157 1184 1196 1339 1360 1373 1395 1399 1402 2837 2854 2919 2939 2943 2956 2997 3016 3042"}}, "doubts": ["Some of these results are doubtful; see the notes after them."], "notes_on_the_results": {"doubts": ["Ti(CH3)Cl2* has a moment, but r²SCAN+rVV10 would make the whole slab a magnet. So that method ran without spin, and its energy includes rev-vdW-DF2's change with spin, of -0.01 eV.", "Ti(CH3)Cl2* has a moment in RPBE that differs from rev-vdW-DF2's by over 2 μB, so that energy may include the slab's own magnetism."]}, "run_times": ["a search for a fragment's poses with the learned potential PET-MAD (95 atoms): 627 s on 16 vCPUs (AMD EPYC).", "a search for a step's saddles with the learned potential PET-MAD (102 atoms): 3,250 s on 16 vCPUs (Intel Xeon).", "rev-vdW-DF2 search for a saddle and its ends in our DFT code, with the learned potential PET-MAD choosing the steps (102 atoms): 3,052 s on 16 vCPUs (AMD EPYC).", "rev-vdW-DF2 relaxation of a slab in our DFT code (84 atoms): 24 s on 16 vCPUs (AMD EPYC).", "rev-vdW-DF2 single point on a slab in our DFT code, with a search for lower electronic states, 3 runs (84 to 102 atoms): 22 to 1,324 s each on 16 vCPUs (AMD EPYC, Intel Xeon).", "r²SCAN+rVV10 single point on a slab in our DFT code, with a search for lower electronic states, 2 runs (84 to 102 atoms): 122 to 161 s each on 16 vCPUs (AMD EPYC).", "optB88-vdW single point on a slab in our DFT code, with a search for lower electronic states, 2 runs (84 to 102 atoms): 37 to 59 s each on 16 vCPUs (AMD EPYC).", "RPBE single point on a slab in our DFT code, with a search for lower electronic states, 2 runs (84 to 102 atoms): 27 to 108 s each on 16 vCPUs (AMD EPYC).", "searches for saddles and their ends with a learned potential, and not DFT (102 atoms): 32 s on one shared H100.", "rev-vdW-DF2 force constants of an adsorbate by finite differences in our DFT code, 3 runs (102 atoms): 530 to 663 s each on 16 vCPUs (AMD EPYC)."]}